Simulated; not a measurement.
{"formula": "CaPb3", "space_group": "Pm-3m", "property": "Seebeck coefficient against doping and temperature", "of": {"carriers": "electrons"}, "method": {"name": "Boltzmann equation at a constant relaxation time, on HSE06's bands with spin–orbit coupling, as our own script fitted them to its levels and r²SCAN's", "program": "The DFT code and BoltzTraP2 26.3.1", "known_error": "In our tests on five undoped semimetals at 300 K, it had the wrong sign in two, and missed the measured coefficients by 8 to 79 μV/K, while it gave another, Fe₂VAl, a false gap of about 1 eV. In later tests with the DFT code on ScAs and WSi₂, whose bands overlap by over 1 eV, it had the right signs, and missed their small coefficients by up to 7 μV/K. Our only test on a doped crystal whose bands overlap by over 0.1 eV in r²SCAN was Cu₃SbSe₄, which is really a semiconductor, and there it missed measured coefficients by up to 370 μV/K."}, "notes": ["Each mass is that of one parabolic band with as many electrons and the same conductivity or Seebeck coefficient. Those are of the electrons alone, and count the undoped crystal's own among them.", "While one sign of carrier conducts, the coefficient depends on how the relaxation time changes with energy, and not on its length. The second set of values has scattering in proportion to the density of states, which in doped crystals missed measurements by more, nearly always falling short, and sometimes had the wrong sign. Among undoped semimetals it had the measured sign in CoSi, NbP, NbAs, TaAs and ScAs, but on r²SCAN's bands not in Fe₂VAl.", "Doping only moves the Fermi level in the static crystal's bands, which is crude at 10²¹ per cm³. Phonon drag and polarons are left out, and whether the crystal can be so doped or so heated isn't calculated."], "caution": "Some of these results are doubtful; see the notes after them.", "values": {"net_doping_per_cm3": [1e+18, 1e+19, 1e+20, 1e+21], "seebeck_coefficient_microvolt_per_K": {"300 K": [-13, -13, -14, -33], "600 K": [-28, -28, -31, -46], "900 K": [-27, -28, -30, -45]}, "seebeck_coefficient_with_scattering_by_density_of_states_microvolt_per_K": {"300 K": [8, 8, 11, 22], "600 K": [12, 12, 14, 20], "900 K": [11, 11, 12, 14]}, "conductivity_over_relaxation_time_1e18_per_ohm_m_s": {"300 K": [280, 280, 280, 360], "600 K": [290, 290, 300, 370], "900 K": [320, 320, 320, 370]}, "undoped_seebeck_coefficient_microvolt_per_K": {"300 K": -13, "600 K": -28, "900 K": -27}, "undoped_seebeck_coefficient_with_scattering_by_density_of_states_microvolt_per_K": {"300 K": 8, "600 K": 12, "900 K": 11}, "undoped_conductivity_over_relaxation_time_1e18_per_ohm_m_s": {"300 K": 280, "600 K": 290, "900 K": 320}, "undoped_carriers_of_each_sign_per_cm3": {"300 K": 1.1e+21, "600 K": 1.2e+21, "900 K": 1.3e+21}, "fermi_level_above_the_conduction_band_bottom_eV": {"300 K": [0.57, 0.57, 0.58, 0.67], "600 K": [0.56, 0.56, 0.57, 0.65], "900 K": [0.55, 0.55, 0.56, 0.63]}, "conductivity_mass_in_electron_masses": {"300 K": [0.17, 0.17, 0.18, 0.2], "600 K": [0.18, 0.18, 0.18, 0.21], "900 K": [0.19, 0.19, 0.2, 0.22]}, "seebeck_mass_in_electron_masses": {"300 K": [0.96, 0.96, 1.0, 2.4], "600 K": [1.3, 1.3, 1.4, 1.9], "900 K": [1.4, 1.4, 1.4, 1.6]}, "highest_power_factor_over_relaxation_time_1e10_W_per_m_K2_s": {"300 K": 39, "600 K": 77, "900 K": 74}, "doping_at_that_power_factor_per_cm3": {"300 K": 1e+21, "600 K": 1e+21, "900 K": 1e+21}, "seebeck_coefficient_at_that_power_factor_microvolt_per_K": {"300 K": -33, "600 K": -46, "900 K": -45}, "overlap_of_these_bands_eV": 2.64}, "structure": {"cell": {"a": 4.914}, "sites": [["Ca", "1a", 0, 0, 0], ["Pb", "3c", 0, 0.5, 0.5]], "relaxed_in": "r²SCAN", "starting_structure": "a measured one from the Crystallography Open Database"}, "ground_state": {"method": "r²SCAN", "program": "dft", "energy_above_hull_meV_per_atom": 0, "magnetic_order": "none"}, "notes_on_the_results": {"notes": ["The bands are r²SCAN's, corrected by a fit to HSE06's own levels at 76 k-points. Near the edges the fit misses a point that is left out of it by about 12 meV, on average.", "The bands have an overlap of 2.64 eV, against an overlap of 2.39 eV in r²SCAN with spin–orbit coupling. A narrow gap or an overlap can change much with the method, and these results with it.", "Within 0.3 eV of their bottom, the conduction bands have minima at X (3 valleys). Valleys with a barrier of under 15 meV between them count as one.", "BoltzTraP2 interpolated the bands from 674 k-points that symmetry leaves distinct, and misses further points in and around the overlap by about 9 meV.", "If the real crystal has a gap, even HSE06 may leave it too narrow or closed, since the structure was relaxed without one, which can move the bonds that set it.", "The undoped crystal's own electrons and holes change the coefficient by 10 μV/K or more up to 10²⁰ per cm³ at 300 K, up to 10²¹ at 600 K and up to 10²¹ at 900 K, and the second set's often at heavier doping and lower temperature too. Those values hang on the overlap, and on giving electrons and holes the same relaxation time.", "The undoped values hang on the overlap, and the coefficient above all on the assumption that electrons and holes have the same relaxation time. At 300, 600 and 900 K the two sets disagree even in its sign, so the bands alone don't settle it.", "The highest power factor is sought among the dopings of 10¹⁷ to 10²¹ per cm³ that give the coefficient the carriers' own sign, and leave the Fermi level within 0.5 eV of the overlap. At 300, 600 and 900 K it is still rising at one of those limits. At 300, 600 and 900 K its coefficient is under 100 μV/K in size, so the carriers' own conduction of heat would leave a poor thermoelectric.", "The remaining notes are on the crystal's structure and ground state.", "Learned potentials relaxed some other structures of this formula and put them higher, and DFT didn't calculate them, so one may still be lower."]}, "run_times": {"this_property": ["r²SCAN+SOC single point with band energies, 3 runs (4 atoms, 500 k-points): from 10 s (bands at 8 k-points) to 15 s (bands at 28 k-points) on 4 vCPUs (AMD EPYC), summing to 37 s.", "r²SCAN+SOC single point with band energies, 6 runs (4 atoms, 500 k-points): from 8 s (bands at 52 k-points) to 14 s (bands at 132 k-points) on 16 vCPUs (AMD EPYC), summing to 72 s.", "Gaussian-process model of a hybrid's correction to the bands, 4 runs: 2 s each on 4 vCPUs (AMD EPYC), summing to 8 s.", "HSE06+SOC single point with band energies, 3 runs (4 atoms, 54 k-points, light settings): from 30 s (bands at 20 k-points) to 34 s (bands at 28 k-points) on 16 vCPUs (AMD EPYC), summing to 95 s.", "BoltzTraP2, band interpolation and Boltzmann transport (4 atoms, 11 bands, 674 irreducible k-points): 26 s on 4 vCPUs (AMD EPYC).", "BoltzTraP2, band interpolation and search for valleys (4 atoms, 11 bands, 674 irreducible k-points): 25 s on 4 vCPUs (AMD EPYC).", "Together these used 51 vCPU-minutes."]}}